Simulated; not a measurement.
{"formula": "Sr5Ag2Bi5", "space_group": "C2/m", "property": "relaxed structure and formation energy", "method": {"name": "r²SCAN+rVV10", "program": "our DFT code", "known_error": "On compounds with a large volume per atom in our tests, it missed measured formation enthalpies by 0.06 eV per atom and volumes by 1.7% on average."}, "notes": ["A learned potential took the relaxation's first steps, and DFT finished it. No distortion of lower symmetry was looked for, except any that an order of spins or orbitals brings, so the crystal may be unstable against one.", "The values with spin–orbit coupling rest on a further run, with no atom moved. All the others leave it out. In our tests on six compounds, our DFT code and VASP differed by 0.01 eV per atom on average in the coupling's effect on the formation energy.", "The hull is built from a list of measured and predicted phases of these elements, in the same method. Most of those were relaxed by a learned potential and then loosely by DFT, which in a few left the potential's cell as it was.", "In our tests the cohesive energies of 22 transition metals missed by 0.4 eV per atom on average, and a compound carries its elements' errors in proportion.", "Without spin–orbit coupling, which lowers free atoms of Tl, Pb, Bi and Po, the cohesive energy is too high.", "The states at the Fermi level are averaged over about 0.1 eV.", "A label such as Sr1 counts that element's sites, in the structure's order.", "Our list of phases has no other structure of this formula, so none was compared."], "values": {"formation_energy_eV_per_atom": -0.834, "energy_above_hull_meV_per_atom": 34, "cohesive_energy_eV_per_atom": 3.23, "band_gap_eV": 0.0, "states_at_fermi_level_per_eV_per_atom": 0.34, "unenhanced_sommerfeld_coefficient_mJ_per_K2_per_mol_of_atoms": 0.8, "density_g_per_cm3": 7.17, "volume_Å3_per_atom": 32.8, "magnetic_order": "none", "formation_energy_with_spin_orbit_eV_per_atom": -0.82, "band_gap_with_spin_orbit_eV": 0.0, "states_at_fermi_level_with_spin_orbit_per_eV_per_atom": 0.35, "dimensions_of_bonding": 3, "is_polar": false, "nearest_neighbours_Å": {"Ag–Bi": 2.84, "Bi–Bi": 3.23, "Sr–Ag": 3.37, "Sr–Bi": 3.41}, "neighbours": {"Sr1": "4 Ag at 3.37 Å and 6 Bi (2 at 3.54 and 4 at 3.56 Å)", "Sr2": "7 Bi at 3.41 to 3.61 Å, 3 Ag (2 at 3.47 and 1 at 3.64 Å) and 1 Sr at 3.88 Å", "Sr3": "7 Bi (5 at 3.43 to 3.50 and 2 at 3.92 Å), 1 Ag at 3.50 Å and 1 Sr at 3.88 Å", "Ag": "3 Bi at 2.84 Å and 6 Sr at 3.37 to 3.64 Å", "Bi1": "2 Bi at 3.23 Å (180° apart) and 8 Sr (4 at 3.59 and 4 at 3.92 Å)", "Bi2": "2 Ag at 2.84 Å (114° apart), 1 Bi at 3.23 Å and 6 Sr at 3.41 to 3.54 Å", "Bi3": "1 Ag at 2.84 Å and 7 Sr at 3.43 to 3.61 Å"}, "lowest_mixture_of_other_formulas": [{"formula": "SrAgBi", "space_group": "P6_3/mmc", "share_of_atoms": 0.5, "formation_energy_eV_per_atom": -0.714, "structure_is_from": "the Materials Project"}, {"formula": "Sr11Bi10", "space_group": "I4/mmm", "share_of_atoms": 0.404, "formation_energy_eV_per_atom": -1.06, "structure_is_from": "the Materials Project"}, {"formula": "Sr2Bi3", "space_group": "Pnna", "share_of_atoms": 0.096, "formation_energy_eV_per_atom": -0.855, "structure_is_from": "the Materials Project"}], "energy_above_that_mixture_meV_per_atom": 34}, "structure": {"cell": {"a": 17.216, "b": 4.771, "c": 12.673, "beta": 130.86}, "sites": [["Sr", "2a", 0, 0, 0], ["Sr", "4i", 0.1048, 0, 0.411], ["Sr", "4i", 0.191, 0, 0.8166], ["Ag", "4i", 0.361, 0, 0.7539], ["Bi", "2d", 0, 0.5, 0.5], ["Bi", "4i", 0.2549, 0, 0.3237], ["Bi", "4i", 0.4333, 0, 0.1378]], "relaxed_in": "r²SCAN+rVV10", "before_relaxation": {"source": "a calculated one from the Alexandria database", "space_group": "C2/m", "cell": {"a": 17.425, "b": 4.835, "c": 12.829, "beta": 130.69}, "sites": [["Sr", "2a", 0, 0, 0], ["Sr", "4i", 0.1055, 0, 0.4111], ["Sr", "4i", 0.192, 0, 0.8178], ["Ag", "4i", 0.3613, 0, 0.7556], ["Bi", "2d", 0, 0.5, 0.5], ["Bi", "4i", 0.2557, 0, 0.3233], ["Bi", "4i", 0.4338, 0, 0.1403]]}}, "notes_on_the_results": {"notes": ["The formation energy is relative to fcc Sr (ferromagnetic in r²SCAN+rVV10, unlike the real metal; the moments lower it by about 8 meV per atom), fcc Ag and rhombohedral Bi.", "No lower state came from starting with parallel or opposed spins."]}, "run_times": {"relaxation_and_ground_state": ["The learned potential PET-MAD, first guess at the structure, which DFT may not use (12 atoms): 10 s on 4 vCPUs (AMD EPYC).", "Our DFT code, r²SCAN+rVV10 single point (12 atoms, 24 k-points, spin-polarised): 35 s on 4 vCPUs (AMD EPYC).", "Our DFT code, r²SCAN+rVV10 single point, 9 runs: from 11 s (12 atoms, 80 k-points, light settings) to 2.3 min (24 atoms, 48 k-points, spin-polarised, light settings) on 16 vCPUs, summing to 8.2 min.", "Our DFT code, r²SCAN+rVV10 relaxation (12 atoms, 120 k-points, 6 steps): 82 s on 16 vCPUs (Intel Xeon).", "Our DFT code, r²SCAN+rVV10 single point with band energies (12 atoms, 120 k-points, bands at 168 k-points): 47 s on 16 vCPUs (AMD EPYC).", "Our DFT code, r²SCAN+rVV10 single point with density of states (12 atoms, 60 k-points, 480-point k-mesh for the density of states): 27 s on 16 vCPUs (Intel Xeon).", "Our DFT code, r²SCAN+rVV10+SOC single point with density of states (12 atoms, 60 k-points, 480-point k-mesh for the density of states): 6.0 min on 16 vCPUs (Intel Xeon).", "Together these used 4.5 vCPU-hours."]}}